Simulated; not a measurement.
{"formula": "Eu2SBr2", "space_group": "R-3m", "property": "refractive index and optical absorption", "method": {"name": "r²SCAN+rVV10 by independent particles, moved to HSE06's gap, without excitons, local fields, phonons or spin–orbit coupling", "program": "dft", "known_error": "We have no test on magnets, and in our tests on 54 other crystals with direct gaps over 1.2 eV, it missed the refractive index measured below the gap by 3% on average."}, "notes": ["The onsets share the error of HSE06's gap. In our tests on three rock-salt chalcogenides of divalent europium, HSE06's gap was 1 to 1.5 eV narrower than the measured one, and we have no test on its other compounds.", "Coordinates of k are in the reciprocal axes of the conventional cell.", "The remaining notes are on the crystal's structure and ground state.", "r²SCAN can make the volume of a compound of divalent Eu 5% too small.", "r²SCAN puts europium's filled 4f states too high, so the real gap may be much wider than r²SCAN's.", "r²SCAN+rVV10 can choose the wrong magnetic order, or give one to a crystal that really has none."], "caution": "Some of these results are doubtful; see the notes after them.", "values": {"refractive_index_at_long_wavelengths": 2.3, "electronic_permittivity": 5.28, "refractive_index_at_589_nm": 2.48, "refractive_index_at_589_nm_by_polarisation": {"across c": 2.56, "along c": 2.48}, "birefringence_at_long_wavelengths": 0.289, "birefringence_at_589_nm": 0.083, "abbe_number": null, "onset_of_direct_absorption_at_1_per_μm_eV": 1.94, "onset_above_band_gap_eV": 0.18, "onset_of_direct_absorption_at_10_per_μm_eV": 1.94, "direct_absorption_at_589_nm_per_μm": 34, "efficiency_of_an_ideal_solar_cell_0.5_μm_thick_by_direct_absorption_percent": 21.5}, "structure": {"cell": {"a": 4.256, "c": 29.245}, "sites": [["Eu", "6c", 0, 0, 0.3898], ["S", "3a", 0, 0, 0], ["Br", "6c", 0, 0, 0.219]], "relaxed_in": "r²SCAN+rVV10", "starting_structure": "a calculated one from the Alexandria database"}, "ground_state": {"method": "r²SCAN+rVV10", "program": "dft", "energy_above_hull_meV_per_atom": 57, "magnetic_order": "ferromagnetic", "kind_of_order_is_decided_in_this_method": false}, "notes_on_the_results": {"notes": ["Every transition is moved up by 1.66 eV, which makes the least direct gap 1.94 eV, as in HSE06. The band gap in HSE06 is 1.76 eV, and without phonons nothing is absorbed between the two.", "The transition across r²SCAN+rVV10's least direct gap, at the zone-boundary point k = (0, 0.5, 1), is weak: its Kane energy 2|p|²/m is 0.22 eV, as a mean over polarisations (0.33 across c and 0.00 along c). No transition at that point up to 3.0 eV higher has a mean Kane energy of 1 eV. But absorption is strong just above that gap, so the transition across the least direct gap doesn't describe the edge.", "The polarisations' onsets lie close together: their spread, from where one reaches 1 per μm to where all do, is 0.02 eV.", "Up to 9 eV, the mean ε₂, smoothed by 0.1 eV, has peaks of 7.6 at 2.1 eV and 1.5 at 4.8 eV.", "Light of 589 nm lies above the direct gap, so the index there is the real part of a complex one, which we haven't tested and which can change fast with the wavelength. The mean index doesn't rise from 656 nm to 486, where it is 3.48 and 1.85, so it has no Abbe number.", "Sunlight (AM1.5G) offers 20.7 mA/cm² above the band gap of 1.76 eV, of which a film 500 nm thick on a mirror, with no reflection at its front, absorbs 16.0 by direct transitions. With only the radiative loss of a perfect absorber with that gap, a film's efficiency would be 21.5%. That is as uncertain as the absorption near the edge.", "The shift exceeds the gap that it corrects, so the strength of the absorption near the edge is uncertain. Where that absorption is strong, the index is uncertain too, even at long wavelengths. In a magnet one shift for all transitions is crude, and those within an ion's own shell, which colour many such crystals, are missing. Local fields would lower the index and the absorption most for light polarised perpendicular to its layers. In our tests on four layered semiconductors, that index less the one within the layers was 0.2 to 0.6 too high, so a large birefringence may be half the real one, and a small one many times too small or of the wrong sign. r²SCAN+rVV10 misplaces the f levels of Eu, so the transitions from or to them are unreliable.", "The remaining notes are on the crystal's structure and ground state.", "The magnetic order is undecided, since the lowest states are too close to rank with confidence."]}, "run_times": {"this_property": ["HSE06 single point with band energies (5 atoms, 50 k-points, bands at 2 k-points, spin-polarised): 29 s on 16 vCPUs (Intel Xeon).", "r²SCAN+rVV10 single point with independent-particle optics (5 atoms, 338 k-points, 169-point k-mesh for the optics, 86 bands, k·p interpolation between the k-points, spin-polarised): 75 s on 4 vCPUs (Intel Xeon).", "r²SCAN+rVV10 single point with independent-particle optics (5 atoms, 338 k-points, 1 k-point for the optics, 32 empty bands, spin-polarised): 80 s on 4 vCPUs (Intel Xeon).", "Together these used 18 vCPU-minutes."]}}